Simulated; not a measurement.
{"formula": "AgGaCr4S8", "space_group": "F-43m", "property": "surface energy and band edges", "of": {"face": "(3 1 1)", "terminations": ["S, with S at 0.25 Å, Ga at 0.41 Å and 2 Cr at 0.82 Å beneath it as cut", "Cr, with 2 S at 0.84 Å beneath it as cut"]}, "method": {"name": "r²SCAN on a slab", "program": "dft"}, "notes": ["The cut isn't flat, but goes round some atoms.", "The cut breaks 8.3 Cr–S (2.48 Å), 3.6 Ag–S (2.43 Å) and 1.2 Ga–S (2.32 Å) bonds per nm², for the two new faces together.", "The slab's two sides differ, so its energy and stress are their means, and any pair of numbers is in the order of the terminations.", "The slab is bare and stoichiometric. A learned potential (PET-OMat) chose its cut.", "The remaining notes are on the crystal's structure and ground state.", "r²SCAN can choose the wrong magnetic order, or give one to a crystal that really has none."], "caution": "Some of these results are doubtful; see the notes after them.", "structure": {"cell": {"a": 10.099}, "sites": [["Ag", "4a", 0, 0, 0], ["Ga", "4c", 0.25, 0.25, 0.25], ["Cr", "16e", 0.6283, 0.6283, 0.6283], ["S", "16e", 0.3829, 0.3829, 0.3829], ["S", "16e", 0.8608, 0.8608, 0.8608]], "relaxed_in": "r²SCAN", "starting_structure": "a calculated one, made by putting other elements into a structure from the Materials Project or the Crystallography Open Database and relaxing it with the learned potential PET-OMat", "slab": {"atoms": 168, "thickness_A": 18.3, "surface_cell": {"a": 12.35, "b": 14.27, "gamma": 106.6}}}, "values": {"mean_surface_energy_J_per_m2": null, "ionisation_energy_eV": null, "electron_affinity_eV": null}, "ground_state": {"method": "r²SCAN", "program": "dft", "energy_above_hull_meV_per_atom": 0, "magnetic_order": "antiferromagnetic"}, "notes_on_the_results": {"notes": ["As cut, the slab has an electric field inside, from a polar cut or from charge that passes between its sides, and it wasn't relaxed. Another termination of this face needn't have one. Such a field tilts a slab's levels, and makes its energy depend on its thickness. So its figures are unreliable, and none is given as a value.", "The remaining notes are on the crystal's structure and ground state.", "In its magnetic order, a distortion strains the crystal by up to 0.2%, which is averaged out in the structure that is given.", "Without a U, the gap in r²SCAN of a compound with moments on an open d shell can be several times too narrow."], "on_the_method": {"known_error": "None applies, since it gives no value."}}, "run_times": {"this_property": ["The learned potential PET-OMat, first guess at the structure, which DFT may not use (28 atoms): 7 s on 4 vCPUs (AMD EPYC).", "The learned potential PET-OMat, screening and relaxations of candidate slabs, 8 runs: from 17 s (at most 96 atoms) to 3.6 min (at most 200 atoms, 1 face) on 16 vCPUs, summing to 18 min.", "r²SCAN single point, 13 runs (spin-polarised): from 32 s (56 atoms, 6 k-points, cell with vacuum) to 6.7 min (84 atoms, 40 k-points, cell with vacuum) on 16 vCPUs (AMD EPYC), summing to 46 min.", "r²SCAN single point, 5 runs (28 atoms, spin-polarised): from 36 s (3×3×3 k-mesh) to 76 s (36 k-points) on 4 vCPUs (AMD EPYC), summing to 5.0 min.", "r²SCAN single point, 4 runs (spin-polarised, cell with vacuum): from 11 min (140 atoms, 30 k-points) to 15 min (140 atoms, 32 k-points) on 32 vCPUs (Intel Xeon), summing to 52 min.", "r²SCAN single point (28 atoms, 448 k-points, spin-polarised): 8.9 min on 4 vCPUs (Intel Xeon Platinum 8259CL).", "r²SCAN single point, 2 runs (28 atoms, spin-polarised): 29 s (60 k-points) and 2.4 min (480 k-points) on 16 vCPUs (AMD EPYC).", "r²SCAN single point (28 atoms, 512 k-points, spin-polarised): 8 s on one H100 GPU.", "r²SCAN relaxation in a fixed cell, 2 runs (spin-polarised, cell with vacuum, 5 steps): 76 s (56 atoms, 6 k-points) and 3.3 min (84 atoms, 12 k-points) on 16 vCPUs (AMD EPYC).", "r²SCAN single point with band energies (84 atoms, 12 k-points, bands at 14 k-points, spin-polarised, cell with vacuum): 2.9 min on 16 vCPUs (AMD EPYC).", "r²SCAN single point with band energies (28 atoms, 18 k-points, bands at 1 k-point, spin-polarised): 32 s on 4 vCPUs (AMD EPYC).", "HSE06 single point with band energies (28 atoms, 18 k-points, bands at 1 k-point, spin-polarised): 69 s on 16 vCPUs (AMD EPYC).", "HSE06 single point (56 atoms, 6 k-points, spin-polarised, cell with vacuum): 7.0 min on 16 vCPUs (AMD EPYC).", "Together these used 51 vCPU-hours and 8 s of an H100.", "These runs were for 7 cuts of its faces together."]}}